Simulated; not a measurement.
{"formula": "Ba4GeSI2", "space_group": "P2/m", "property": "plasma frequency and Fermi velocity", "method": {"name": "r²SCAN+rVV10", "program": "Our DFT code and BoltzTraP2 26.3.1", "known_error": "In our tests on 28 metals, its plasma frequencies missed the measured ones by 13% in the median and were mostly too high, most of all in the magnets Fe and FeSn, at 1.7 and 2.6 times the measured."}, "notes": ["BoltzTraP2 interpolated the bands from 490 irreducible k-points. The sums over the Fermi surface are at 300 K, without spin–orbit coupling. The plasma frequency is Drude's, unscreened. All electrons are taken to have one mean free path λ, which isn't calculated. Correlations that make electrons heavier are left out."], "caution": "Some of these results are doubtful; see the notes after them.", "structure": {"cell": {"a": 8.149, "b": 4.8, "c": 8.726, "beta": 108.78}, "sites": [["Ba", "2m", 0.2633, 0, 0.7982], ["Ba", "2n", 0.2356, 0.5, 0.2085], ["Ge", "1a", 0, 0, 0], ["S", "1e", 0.5, 0.5, 0], ["I", "1f", 0, 0.5, 0.5], ["I", "1g", 0.5, 0, 0.5]], "relaxed_in": "r²SCAN+rVV10", "starting_structure": "a calculated one from the Alexandria database"}, "values": {"plasma_frequency_eV": 0.26, "rms_fermi_velocity_1e5_m_per_s": 1.73, "resistivity_times_mean_free_path_1e-16_ohm_m2": null, "lowest_plasma_frequency_eV": 0.19, "highest_plasma_frequency_eV": 0.35, "resistivity_times_mean_free_path_along_best_axis_1e-16_ohm_m2": 805, "resistivity_times_mean_free_path_along_worst_axis_1e-16_ohm_m2": null}, "ground_state": {"method": "r²SCAN+rVV10", "program": "our DFT code", "energy_above_hull_meV_per_atom": 15, "magnetic_order": "none"}, "repeats": [{"of": "a sum over the Fermi surface", "report": ["Where the record gives no value, any figure that this repeat has for it isn't a value either.", "Fermi surface at 300 K, on the structure that our DFT code relaxed, by BoltzTraP2 on VASP's bands in r²SCAN+rVV10 without spin–orbit coupling.", "The plasma frequency is 0.34 eV along b, 0.23 at 4° from [101] and 0.19 along [10−1], with a root mean square of 0.26. The root-mean-square velocity is 1.73 × 10⁵ m/s. On its own k-mesh and at 300 K, this sum has 0.035 states per eV and atom at the Fermi level.", "With one mean free path for all electrons, the resistivity times that path is 830 × 10⁻¹⁶ Ω m² along b, 1700 at 3° from [101] and 2800 at 2° from [10−1], with a harmonic mean of 1400. In a table or target, no product counts as more than 999. A larger product is only rough, and the k-mesh's noise can make it far too low.", "Each run chooses its own uniform k-mesh, which here has 1,760 points, so part of any difference from another run may be the mesh's.", "A plasma frequency under 0.2 eV may be mostly the k-mesh's noise."], "run_times": {"this_calculation": ["BoltzTraP2, band interpolation and Boltzmann transport, 3 runs (8 atoms, 4 bands): from 2 s (72 irreducible k-points) to 2 s (490 irreducible k-points) on 4 vCPUs (AMD EPYC), summing to 6 s."]}}], "notes_on_the_results": {"notes": ["The plasma frequency is 0.35 eV along b, 0.23 at 4° from [101] and 0.19 along [10−1], with a root mean square of 0.26. On their own k-mesh, these sums have 0.036 states per eV and atom at the Fermi level.", "The resistivity times λ is 805 × 10⁻¹⁶ Ω m² along b, 1600 at 3° from [101] and 2700 at 2° from [10−1], with a harmonic mean of 1300. A product of over 999 isn't given as a value, since it is only rough, and the k-mesh's noise can make it far too low.", "A plasma frequency under 0.2 eV may be mostly the k-mesh's noise.", "In this method it has few carriers, whose number rests on a slight overlap of the bands, so these figures are only rough.", "The remaining notes are on the crystal's structure and ground state.", "The ground state's bands, in r²SCAN+rVV10, touch or overlap only slightly, and that functional can close a real gap."]}, "run_times": {"this_property": ["Our DFT code, r²SCAN+rVV10 single point with band energies, 5 runs (8 atoms, 140 k-points): from 11 s (bands at 72 k-points) to 18 s (bands at 180 k-points) on 16 vCPUs (Intel Xeon), summing to 74 s.", "BoltzTraP2, band interpolation and Boltzmann transport, 3 runs (8 atoms, 4 bands): from 2 s (72 irreducible k-points) to 2 s (490 irreducible k-points) on 4 vCPUs (AMD EPYC), summing to 6 s.", "Together these used 20 vCPU-minutes."]}}